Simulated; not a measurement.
{"formula": "KBeScS3", "space_group": "Cmcm", "property": "orbital make-up of the electronic states", "method": {"name": "r²SCAN, with Löwdin's projections of the states", "program": "our DFT code", "known_error": "In our tests on 61 crystals, our DFT code and VASP agreed within 0.05 eV on a centre and 1 point on a share nine times in ten, but another choice of orbitals often changes a share by 10 to 60% of itself, and typically moves a centre by 0.1 eV, or by 0.3 for an early metal's d and 0.7 for a metal's p."}, "notes": ["Our DFT code projects the states on free atoms' orbitals, made orthogonal by Löwdin's method, and our own script averages over energy, so counts and shares are approximate.", "A shell's centre is the mean energy of the middle 80% of its filled states, over all its element's atoms, and its marks are the means around their 10% and 90% points. Its count includes its share of the bonds, so a formally empty shell has one too.", "Energies are from the valence-band top, and states are counted down to −17 eV. A shell may have gaps between its marks, so its centre is a mean and needn't be a level. Weight in a distant band can pull a mark far out, and the centre too.", "The shares of the highest filled and the lowest empty state are means over any states that are degenerate with them. Those within 0.3 eV can differ, since a flatter band nearby can outweigh that state.", "The rest of the states lies in shells that aren't named, such as most elements' outer s, or in no orbital, as between the atoms. Most metals' empty p shells aren't projected on, so their neighbours' counts and shares take in part of that weight.", "The d shell of Sc is wide enough to take in part of the neighbours' states, so its weight in the filled states can be too high.", "The remaining notes are on the crystal's structure and ground state.", "The gap in r²SCAN is typically 20 to 30% too narrow, by our tests."], "structure": {"cell": {"a": 3.691, "b": 14.04, "c": 9.877}, "sites": [["K", "4c", 0, 0.2588, 0.25], ["Be", "4c", 0, 0.5376, 0.25], ["Sc", "4a", 0, 0, 0], ["S", "4c", 0, 0.9464, 0.25], ["S", "8f", 0, 0.3834, 0.5715]], "relaxed_in": "r²SCAN", "starting_structure": "a calculated one from the Open Quantum Materials Database"}, "values": {"filled_shells": {"K 3p": {"electrons_per_atom": 6.0, "centre_eV": -13.11, "lower_mark_eV": -13.3, "upper_mark_eV": -12.7}, "Sc 3d": {"electrons_per_atom": 1.6, "centre_eV": null, "lower_mark_eV": null, "upper_mark_eV": -1.2}, "S 3p": {"electrons_per_atom": 4.8, "centre_eV": -2.1, "lower_mark_eV": -3.9, "upper_mark_eV": -0.7}}, "shares_within_0.3_eV_of_the_valence_band_top_percent": {"S 3p": 96, "Sc 3d": 2, "the rest": 2}, "shares_within_0.3_eV_of_the_conduction_band_bottom_percent": {"Sc 3d": 84, "S 3p": 6, "the rest": 10}, "shares_of_the_highest_filled_state_percent": {"S 3p": 99, "the rest": 1}, "shares_of_the_lowest_empty_state_percent": {"Sc 3d": 78, "S 3p": 6, "the rest": 16}}, "ground_state": {"method": "r²SCAN", "program": "our DFT code", "energy_above_hull_meV_per_atom": 11, "magnetic_order": "none"}, "notes_on_the_results": {"notes": ["Part of Sc 3d lies far down, among the s bands, which pull its lower mark down to −9.1 eV, and can pull its centre too, which comes out at −2.71 eV, so neither is given as a value.", "The highest energy at which K 3p holds most of the states is −12.88 eV, with no empty range between that and the next filled states."]}, "run_times": {"this_property": ["Our DFT code, r²SCAN single point with density of states (12 atoms, 147 k-points, 1,536-point k-mesh for the density of states): 33 s on 16 vCPUs (Intel Xeon)."]}}